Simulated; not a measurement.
{"formula": "Cs4AuCl3", "space_group": "Cmmm", "property": "refractive index and optical absorption", "method": {"name": "r²SCAN+rVV10 by independent particles, moved to HSE06's gap, without excitons, local fields, phonons or spin–orbit coupling", "program": "dft", "known_error": "In our tests on 54 crystals with direct gaps over 1.2 eV, it missed the refractive index measured below the gap by 3% on average, while Abbe numbers were about a quarter too high, and absorption near the edge was often only half the measured."}, "notes": ["If p, d or f levels of Au form a band edge, spin–orbit coupling mixes them, which can shrink the spread between polarisations.", "The onsets share the error of HSE06's gap. In our tests on 150 semiconductors to which it gave 1 to 4 eV, HSE06 missed the measured gap by 0.3 eV on average, and was up to about 1 eV too narrow in ionic ones.", "Coordinates of k are in the reciprocal axes of the conventional cell.", "The remaining notes are on the crystal's structure and ground state.", "In our tests on compounds of Rh, Ir, Pd, Pt or Au with oxygen or a halogen, the gap in r²SCAN+rVV10 was typically 30 to 50% narrower than HSE06's, which may itself be too wide."], "caution": "Some of these results are doubtful; see the notes after them.", "values": {"refractive_index_at_long_wavelengths": 1.73, "electronic_permittivity": 3.0, "refractive_index_at_589_nm": 1.79, "refractive_index_at_589_nm_by_polarisation": {"along a": 1.78, "along b": 1.78, "along c": 1.79}, "birefringence_at_long_wavelengths": 0.004, "birefringence_at_589_nm": 0.008, "abbe_number": 19, "onset_of_direct_absorption_at_1_per_μm_eV": 4.11, "onset_above_band_gap_eV": 0.13, "onset_of_direct_absorption_at_10_per_μm_eV": 4.12, "direct_absorption_at_589_nm_per_μm": 0, "efficiency_of_an_ideal_solar_cell_0.5_μm_thick_by_direct_absorption_percent": 0.0}, "structure": {"cell": {"a": 9.898, "b": 13.951, "c": 4.917}, "sites": [["Cs", "4g", 0.2427, 0, 0], ["Cs", "4j", 0, 0.2468, 0.5], ["Au", "2c", 0.5, 0, 0.5], ["Cl", "2d", 0, 0, 0.5], ["Cl", "4e", 0.25, 0.25, 0]], "relaxed_in": "r²SCAN+rVV10", "starting_structure": "a calculated one from the Alexandria database"}, "ground_state": {"method": "r²SCAN+rVV10", "program": "dft", "energy_above_hull_meV_per_atom": 60, "magnetic_order": "none"}, "notes_on_the_results": {"notes": ["Every transition is moved up by 0.33 eV, which makes the least direct gap 4.11 eV, as in HSE06. The band gap in HSE06 is 3.98 eV, and without phonons nothing is absorbed between the two.", "The transition across r²SCAN+rVV10's least direct gap, at the zone-boundary point k = (0.5, 0.5, 0.5), is allowed: its Kane energy 2|p|²/m is 1.97 eV, as a mean over polarisations (0.00 along a, 0.00 along b and 5.9 along c).", "Some polarisation reaches 1 per μm at 4.11 eV, and at 4.23 eV all of them do, a spread of 0.11 eV. By axis, it is first reached at 4.20 eV along a, 4.23 eV along b and 4.11 eV along c.", "Up to 11 eV, the mean ε₂, smoothed by 0.1 eV, has peaks of 4.0 at 4.8 eV, 2.4 at 5.9 eV, 1.8 at 7.4 eV and 2.3 at 8.7 eV.", "Spin–orbit coupling, which is left out, narrows the least direct gap by 0.07 eV, and may move the onsets by as much."]}, "run_times": {"this_property": ["HSE06 single point with band energies (8 atoms, 16 k-points, bands at 1 k-point): 10 s on 16 vCPUs (AMD EPYC).", "r²SCAN+rVV10 single point with independent-particle optics (8 atoms, 54 k-points, 95 bands, k·p interpolation between the k-points): 40 s on 4 vCPUs (Intel Xeon).", "r²SCAN+rVV10 single point with independent-particle optics (8 atoms, 54 k-points, 1 k-point for the optics, 26 empty bands): 25 s on 4 vCPUs (Intel Xeon).", "Together these used 7.0 vCPU-minutes."]}}